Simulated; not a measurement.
{"formula": "Co3N", "space_group": "P6_322", "property": "lattice thermal conductivity", "of": {"temperature_K": 600}, "method": {"name": "the phonons' Boltzmann equation with three-phonon, four-phonon and isotope scattering but none by electrons or spins, and wave-like tunnelling between branches, on forces from r²SCAN", "program": "The DFT code, phono3py 4.13 and FourPhonon 1.3, with our own scripts for the force constants", "known_error": "In our tests near 300 K, some in PBEsol, crystals that were too anharmonic for this method or had imaginary modes came out at 0.3 to 4 times the measured value."}, "notes": ["The supercells' electrons are smeared by 0.2 eV, which weakens any anomaly that comes from the Fermi surface.", "Wavevectors q are in the reciprocal axes of the conventional cell.", "The remaining notes are on the crystal's structure and ground state.", "r²SCAN can give a metal moments that are too large, or that the real one lacks, and can choose the wrong order.", "r²SCAN puts the magnetic metals Cr, Fe and Co too low in energy beside many of their compounds, so this crystal's energy above the hull may be too high."], "caution": "Some of these results are doubtful; see the notes after them.", "structure": {"cell": {"a": 4.538, "c": 4.339}, "sites": [["Co", "6g", 0.3263, 0, 0], ["N", "2c", "1/3", "2/3", 0.25]], "relaxed_in": "r²SCAN", "starting_structure": "a calculated one from the Materials Cloud three-dimensional crystals database, as copied in the data set Massive Atomic Diversity"}, "values": {"conductivity_W_per_m_K": null}, "ground_state": {"method": "r²SCAN", "program": "dft", "energy_above_hull_meV_per_atom": 174, "magnetic_order": "antiferromagnetic"}, "notes_on_the_results": {"notes": ["The conductivity isn't settled, since in displacements as large as thermal motion's at 600 K the cubic forces are 32.7% of the harmonic ones, and we trust force constants of the lattice at rest only up to 30%. Its phonons' widths are on average 1.9% of their frequencies. The fitted force constants give no imaginary phonon.", "The solution itself came to 4.45 W/(m K), as a mean over directions. That and the figures below may be far off, and count as no values. In our tests, crystals that were too anharmonic mostly came out at 0.4 to 0.9 times their measured conductivities, but CuI at 4 times. The force constants were fitted to the forces in 54 randomly displaced supercells, without the long-range forces of Born charges, which need a gap.", "By direction, the solution came to 4.09 W/(m K) in the plane of a and b, and 5.18 along c.", "The forces are those of the antiferromagnetic state that was calculated, at 0 K. Its spins then have less symmetry than the crystal, so the fit averages the force constants over their domains, and misses the harmonic forces by 9.7%. Heat that the spins carry is left out, and so is their scattering of phonons. That scattering would lower the lattice's part, above all where the spins are disordered. In r²SCAN the crystal has no gap, or one of under 0.1 eV. Heat that electrons carry, which is most of a good metal's, is left out, and so is their scattering of phonons. In our test, InAs, InSb and black phosphorus, whose calculated gaps are under 0.1 eV, came within 13% of their measured conductivities. Cu, TiC and θ-TaN came within 15% of the lattice's part in published calculations that have that scattering, but W was 4 times as high. Al was about 2 to 3.5 times as high as published even without it. TiN, HfN, TaC and NbC, which were checked for their high values, were 4 to 9 times as high as published lattice parts.", "The heat capacity is 4.08 MJ/(m³ K). In displacements as large as classical thermal motion's, the cubic forces are 33% of the harmonic ones. The strongest bonds set that figure, which says little of a loosely held atom. Over all the modes, most of which carry little heat, the phonons' widths are on average 1.9% of their frequencies, and would be 0.9% without four-phonon scattering. Four-phonon collisions make 20% of the scattering of those that carry the heat.", "Half of the heat is carried by phonons below 107 cm⁻¹, and nine tenths below 199, in a spectrum that reaches 590 and whose widest gap runs from 351 to 515. Half is carried by free paths of over 9.3 nm, in modes that hold 2.2% of the heat capacity. Half is carried by phonons that are faster than 2.7 km/s, and half by those that live longer than 3.7 ps. These medians follow whichever modes still carry the heat, so more scattering can raise them.", "By frequency, 11% of the heat is carried below 50 cm⁻¹, and from there, in steps of 25 cm⁻¹, the shares are 13, 20, 21, 15, 6, 4, 4 and 2%, with 4% above 250. By branch, counted from the lowest at each wavevector, the first 6 carry 20, 22, 34, 4, 2 and 1%, and the other 18 together 17%.", "These are the 8 modes with the largest shares of the heat on this mesh of 1,331 wavevectors, each with its number of equivalent wavevectors, its frequency, speed and lifetime, and their joint share: branch 3 at q = (1/11, 0, 1/11), ×12, 66 cm⁻¹, 6.0 km/s, 7.2 ps, 4.6%; branch 3 at q = (1/11, 0, 0), ×6, 49 cm⁻¹, 6.2 km/s, 7.3 ps, 2.9%; branch 3 at q = (1/11, 1/11, 1/11), ×12, 93 cm⁻¹, 5.5 km/s, 6.3 ps, 2.8%; branch 3 at q = (2/11, 1/11, 1/11), ×24, 125 cm⁻¹, 4.4 km/s, 5.2 ps, 2.5%; branch 3 at q = (1/11, 0, 2/11), ×12, 96 cm⁻¹, 5.3 km/s, 6.2 ps, 2.4%; branch 3 at q = (2/11, 0, 1/11), ×12, 103 cm⁻¹, 5.2 km/s, 5.3 ps, 1.9%; branch 3 at q = (1/11, 1/11, 2/11), ×12, 114 cm⁻¹, 4.7 km/s, 5.7 ps, 1.6%; branch 3 at q = (2/11, 1/11, 0), ×12, 120 cm⁻¹, 4.7 km/s, 5.1 ps, 1.5%. The modes nearest Γ also stand for the longer waves that the mesh misses, so their shares, and those of the lowest frequencies, depend on the mesh. The four-phonon rates are sampled at random, so the lifetime and share of a mode that is scattered mostly that way can be far off.", "It would be 37% higher without four-phonon scattering, the same with one isotope of each element, and 2% higher by relaxation times. Tunnelling between modes gives 5% of it, or 0.22 W/(m K), which is left out of the shares of the heat above. Our own correction for the longest sound waves, which phono3py's mesh samples poorly, gives 7% of the conductivity. In grains of 100 nm, whose walls scatter every phonon, it is 3.89 W/(m K), or 87% as much. Of the heat in those grains, tunnelling aside, half is carried below 112 cm⁻¹ and nine tenths below 208, and the lowest three branches carry 73%. With the bulk crystal's tunnelling, the conductivity within such a grain is 3.56 W/(m K) along a, 3.56 along b and 4.57 along c. Tunnelling isn't calculated again for the mean values without four-phonon scattering, with one isotope of each element and in grains, but is held at 0.22 W/(m K).", "By the fitted force constants, the lowest optical mode at Γ is 141 cm⁻¹, moving the atoms mostly perpendicular to c, with 97% of its kinetic energy on Co; and the lowest mode of the waves that double the cell, at A, is 102 cm⁻¹, moving the atoms mostly perpendicular to c, with 96% of its kinetic energy on Co.", "A separate calculation of its harmonic spectrum, by frozen waves, found no imaginary mode at its own wavevectors.", "The remaining notes are on the crystal's structure and ground state.", "In its magnetic order, a distortion shifts atoms by up to 0.03 Å, which is averaged out in the structure that is given."]}, "run_times": {"this_property": ["Drawing of randomly displaced supercells: 1 s on 4 vCPUs (AMD EPYC).", "r²SCAN single point, 58 runs (spin-polarised): from 95 s (48 atoms, 36 k-points) to 5.8 min (80 atoms, 64 k-points) on 16 vCPUs (AMD EPYC), summing to 3.5 h.", "phono3py and FourPhonon, phonon Boltzmann transport with three-phonon scattering and randomly sampled four-phonon processes, after a fit of force constants to given forces (8 atoms, 1,331 three-phonon q-points): 2.5 min on 16 vCPUs (AMD EPYC).", "Together these used 57 vCPU-hours."]}}